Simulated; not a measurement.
{"formula": "Tl3Pb2CrSe6", "space_group": "C2/m", "property": "band gap", "method": {"name": "HSE06, without phonons or spin–orbit coupling", "program": "dft", "known_error": "In our tests HSE06 left no gap in two magnets that are measured to have one of about 1 eV or more."}, "notes": ["The calculation keeps the crystal's symmetry, so it could miss a gap that needs orbitals or charges to order, or atoms to pair.", "The remaining notes are on the crystal's structure and ground state.", "Without a U, r²SCAN+rVV10 can turn an insulating sulfide or selenide with moments into a metal, as r²SCAN did GaV₄S₈ in our tests, though most such metals had no gap in HSE06 either.", "r²SCAN+rVV10 can give a metal moments that are too large, or that the real one lacks, and can choose the wrong order."], "values": {"band_gap_eV": 0.0}, "structure": {"cell": {"a": 7.218, "b": 12.545, "c": 7.498, "beta": 110.02}, "sites": [["Tl", "2a", 0, 0, 0], ["Tl", "4g", 0, 0.3232, 0], ["Pb", "4h", 0, 0.164, 0.5], ["Cr", "2d", 0, 0.5, 0.5], ["Se", "4i", 0.2847, 0, 0.7197], ["Se", "8j", 0.2179, 0.3566, 0.71]], "relaxed_in": "r²SCAN+rVV10", "starting_structure": "a calculated one from the Alexandria database"}, "ground_state": {"method": "r²SCAN+rVV10", "program": "dft", "energy_above_hull_meV_per_atom": 52, "band_gap_eV": 0.0, "band_gap_with_spin_orbit_eV": 0.0, "magnetic_order": "ferromagnetic"}, "notes_on_the_results": {"notes": ["Neither spin has a gap at the Fermi level in HSE06."]}, "run_times": {"this_property": ["HSE06 single point with band energies (12 atoms, 60 k-points, bands at 11 k-points, spin-polarised): 2.0 min on 16 vCPUs (Intel Xeon).", "HSE06 single point with band energies (12 atoms, 60 k-points, bands at 11 k-points, spin-polarised): 1.7 min on 32 vCPUs (Intel Xeon).", "PBEsol+U single point, 6 runs (12 atoms, 8 k-points, spin-polarised): 5 to 13 s each on 4 vCPUs, summing to 53 s.", "PBEsol+U search for the lowest filling of the orbitals (12 atoms, 8 k-points, spin-polarised, light settings): 6 s on 4 vCPUs (AMD EPYC).", "Together these used 92 vCPU-minutes."]}}